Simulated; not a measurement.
{"formula": "V4O7", "space_group": "P-1", "property": "relaxed structure and ground state", "method": {"name": "vdW-DF-cx", "program": "VASP 6.6.1", "in_general": "The crystal is relaxed with density functional theory in VASP, a plane-wave PAW code, using vdW-DF-cx, a nonlocal van der Waals functional, with spin. DFT starts from a learned potential's guess (PET-MAD or PET-OMat) where that lies near the starting structure, and from the starting structure too where the guess goes far. A few collinear magnetic orders are tried wherever a moment survives, and the relaxation keeps the starting symmetry unless such an order lowers it. All this is at 0 K, for perfectly ordered crystals, without zero-point energy, spin–orbit coupling or a Hubbard U. VASP gives the energies, forces and stresses, and our own optimiser moves the atoms and the cell, with the stress corrected for the finite cutoff.", "caveats": ["This functional's exchange is a GGA's, which makes a magnetic insulator's gap far too narrow, or closes it. In our test rev-vdW-DF2 gave NiCl₂ 1.0 eV, where HSE06 gave 4.2.", "The ground state's runs didn't search the filling of the open d or f shell, so a state of lower energy, perhaps with a gap, may have been missed."]}, "notes": ["This functional's exchange is a GGA's, which makes a magnetic insulator's gap far too narrow, or closes it. In our test rev-vdW-DF2 gave NiCl₂ 1.0 eV, where HSE06 gave 4.2."], "structure": {"cell": {"a": 5.491, "b": 6.738, "c": 6.987, "alpha": 64.42, "beta": 70.67, "gamma": 75.18}, "sites": [["V", "2i", 0.1796, 0.1042, 0.2594], ["V", "2i", 0.1865, 0.0928, 0.7622], ["V", "2i", 0.2812, 0.6298, 0.5838], ["V", "2i", 0.291, 0.6296, 0.0812], ["O", "2i", 0.0273, 0.1728, 0.019], ["O", "2i", 0.0848, 0.3906, 0.2584], ["O", "2i", 0.1706, 0.7758, 0.2977], ["O", "2i", 0.2069, 0.947, 0.5649], ["O", "2i", 0.3541, 0.3341, 0.5902], ["O", "2i", 0.398, 0.5324, 0.8402], ["O", "2i", 0.4714, 0.8977, 0.8626]], "relaxed_in": "vdW-DF-cx", "starting_structure": "a measured one from the Crystallography Open Database", "before_relaxation": {"space_group": "P-1", "cell": {"a": 5.514, "b": 6.797, "c": 7.004, "alpha": 63.97, "beta": 70.7, "gamma": 75.46}, "sites": [["V", "2i", 0.1816, 0.0997, 0.2593], ["V", "2i", 0.1856, 0.104, 0.7573], ["V", "2i", 0.2655, 0.6385, 0.5852], ["V", "2i", 0.296, 0.6242, 0.0789], ["O", "2i", 0.0247, 0.1714, 0.0194], ["O", "2i", 0.092, 0.4056, 0.254], ["O", "2i", 0.1695, 0.7746, 0.2974], ["O", "2i", 0.2045, 0.95, 0.5675], ["O", "2i", 0.3571, 0.328, 0.5918], ["O", "2i", 0.3945, 0.5276, 0.8405], ["O", "2i", 0.4582, 0.8896, 0.8714]]}}, "values": {"volume_Å3_per_atom": 9.91, "density_g_per_cm3": 4.81, "formation_energy_eV_per_atom": -2.468, "band_gap_eV": 0.0, "magnetic_order": "ferromagnetic", "net_spin_moment_μB_per_formula_unit": 6.0, "largest_atomic_spin_moment_μB": 1.23}, "measured": ["Measured at an unlisted temperature: a = 5.514 Å, b = 6.797 Å, c = 7.004 Å, α = 63.97°, β = 70.70° and γ = 75.46° (Marezio et al., Journal of Solid State Chemistry 6, 419, 1973; COD 1528718). The relaxed volume is 1.3% smaller. In the measured cell, the relaxed fractional coordinates put every atom within 0.11 Å of its measured place."], "notes_on_the_results": {"notes": ["Relaxed V₄O₇: space group P-1, 22 atoms in the primitive cell, 9.91 Å³ per atom, 4.81 g/cm³", "Neighbours: V1, V2, V3 and V4 have 6 O at 1.81 to 2.12 Å [VO₆ octahedron, uneven bonds, angles 77 to 105°]. O1 and O4 have 4 V at 1.95 to 2.11 Å. O2, O5, O6 and O7 have 3 V at 1.81 to 2.03 Å. O3 has 4 V (1 at 2.00, 2 at 2.03 and 1 at 2.12 Å). The shortest V–V distance is 2.75 Å.", "Formation energy: −2.468 eV per atom, from bcc V (space group Im-3m) and O₂ molecules.", "Magnetism: ferromagnetic, with a net moment of 6.00 μB per formula unit (μ₀M = 0.641 T). The moments within atomic spheres, whose radii are about 0.4 of each atom's shortest bond and so grow with it, are V1 1.08, V2 1.09, V3 1.23, V4 1.18, O2 −0.07, O5 −0.07, O6 −0.07, O7 −0.07 μB.", "This is the lowest state found from 28 collinear starts. On the structure relaxed from parallel spins, rougher runs with fewer k-points give the states these energies in meV per V, by the share of pairs that are opposed: parallel, 0; none of V4–V4 at 2.75 Å, none of V1–V2 at 2.75 Å, all of V3–V3 at 2.82 Å, none of V1–V3 at 2.89 Å, none of V2–V3 at 3.40 Å, all at 3.48 Å and half of V3–V4 at 3.49 Å, +26; none of V4–V4 at 2.75 Å, all of V1–V2 at 2.75 Å, none of V3–V3 at 2.82 Å, all of V1–V3 at 2.89 Å, none of V2–V3 at 3.40 Å, none at 3.48 Å and none of V3–V4 at 3.49 Å, +26; all of V4–V4 at 2.75 Å, none of V1–V2 at 2.75 Å, none of V3–V3 at 2.82 Å, none of V1–V3 at 2.89 Å, none of V2–V3 at 3.40 Å, none at 3.48 Å and half of V3–V4 at 3.49 Å, +42. With each relaxed and with the full k-points, the best other state of short period lies 19.0 meV per V higher. An order that turns over less often, as with two layers up and two down, or unevenly, as with one spin in four, lies closer to parallel spins, at +16.7 meV per V with the full k-points, but isn't counted as the best other state. The list leaves out further states, from +33 up.", "Band gap (vdW-DF-cx): none, so it is a metal. The density of states at the Fermi level, averaged over about 0.1 eV, is 0.48 per eV per atom. Its spin polarisation is 100%, in favour of the majority spin. It is a half-metal: the minority spin has a gap of 2.94 eV, with the Fermi level 2.81 eV above the gap's lower edge."]}, "run_times": {"this_calculation": ["The learned potential PET-OMat, first guess at the structure, which DFT may not use (22 atoms): 8 s on 4 vCPUs (Intel Xeon).", "VASP, vdW-DF-cx single point, 34 runs: from 2.7 min (22 atoms, 24 k-points, spin-polarised, light settings) to 91 min (44 atoms, 144 k-points, spin-polarised) on 32 vCPUs, summing to 8.2 h.", "The learned potential PET-OMat, finite-difference Hessian to precondition DFT's relaxation, 4 runs: from 12 s (22 atoms) to 18 s (44 atoms) on 4 vCPUs, summing to 65 s.", "VASP, vdW-DF-cx relaxation, 4 runs (spin-polarised): from 58 min (22 atoms, 96 k-points, 9 steps) to 4.2 h (44 atoms, 48 k-points, 10 steps) on 32 vCPUs, summing to 12 h.", "VASP, vdW-DF-cx single point with band energies (22 atoms, 288 k-points, bands at 384 k-points, spin-polarised): 60 min on 32 vCPUs (AMD EPYC).", "Together these used 680 vCPU-hours."]}}